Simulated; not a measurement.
{"formula": "NbC", "space_group": "Fm-3m", "property": "the elastic constants, and the bulk, shear and Young's moduli", "method": {"name": "small strains, starting from the crystal as relaxed in vdW-DF3-opt2", "program": "VASP 6.6.1", "run_in": "vdW-DF3-opt2", "as_run": ["VASP strained the relaxed crystal, in vdW-DF3-opt2."], "in_general": "The cell is strained slightly along each independent direction, its atoms are relaxed, and the elastic constants are read from the stresses, in the ground state's own method and magnetic order. The moduli are Hill's means for a dense polycrystal at 0 K. They say how a perfect crystal gives at first, and nothing of when it yields or breaks. Our DFT code, VASP or ABINIT gives the forces and stresses, and our own scripts fit the constants to them. Outside our DFT code they also relax the atoms, and they correct VASP's stress for its cutoff."}, "notes": ["VASP strained the relaxed crystal, in vdW-DF3-opt2."], "values": {"bulk_modulus_in_GPa": 311, "shear_modulus_in_GPa": 211, "Young's_modulus_in_GPa": 517}, "structure": {"cell": {"a": 4.47}, "sites": [["Nb", "4a", 0, 0, 0], ["C", "4b", 0.5, 0.5, 0.5]], "relaxed_in": "vdW-DF3-opt2", "starting_structure": "a measured one from the Crystallography Open Database"}, "notes_on_the_results": {"notes": ["Elastic constants in GPa (atoms relaxed under strains of about 2%): C₁₁ = 695, C₁₂ = 120, C₄₄ = 171.", "A polycrystal, by Hill's mean: bulk modulus 311 GPa, shear modulus 211 GPa, Young's modulus 517 GPa, Poisson's ratio 0.22."]}, "run_times": {"this_calculation": ["The learned potential PET-OMat, finite-difference Hessian to precondition DFT's relaxation, 2 runs (2 atoms): 1 s each on 4 vCPUs (AMD EPYC).", "VASP, vdW-DF3-opt2 relaxation in a fixed cell for the elastic constants, 2 runs (2 atoms, 26×26×26 k-mesh, 1 step): 1.7 to 1.9 min each on 16 vCPUs (Intel Xeon).", "Together these used 58 vCPU-minutes."]}}